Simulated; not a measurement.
{"formula": "EuAlF5", "space_group": "Immm", "property": "electric field gradients and quadrupole couplings", "method": {"name": "r²SCAN", "program": "dft", "known_error": "In our tests on 74 crystals, none a known magnet or with a U, 83 quadrupole couplings lay typically 10% from the measured ones, but small ones can be far off, and in four salts with nearly degenerate d orbitals Fe's Mössbauer splittings were mostly 1.6 to 3 times too large."}, "notes": ["The gradients are for atoms at rest. Vzz is the tensor's principal value of largest size. A coupling is the size of eQVzz/h, for the isotope's tabulated quadrupole moment Q (Stone, IAEA, INDC(NDS)-0833, 2021). A site's number counts its element's sites in the structure's order.", "Spin–orbit coupling is left out, which can move the gradients at and beside Eu. In our tests it moved some heavy elements' by next to nothing, and Bi's in Bi₂Se₃ by over half.", "We haven't compared a gradient at Eu with measurement, so the known error doesn't cover it.", "The gradients are those of the magnetic state, whose order, uneven filling of the orbitals or slight distortion can give a site a gradient or an asymmetry that the structure's symmetry forbids. Where it makes a site's atoms differ, the largest is given. An NQR line leaves out the hyperfine field of that order, which would split it.", "The remaining notes are on the crystal's structure and ground state.", "r²SCAN can make the volume of a compound of divalent Eu 5% too small.", "Going by its formulas, the lowest mixture of competing phases holds more trivalent Eu than the crystal does. r²SCAN binds that ion too weakly, and so puts the crystal too low against that mixture, by up to about 30 meV per atom.", "r²SCAN puts europium's filled 4f states too high, so the real gap may be much wider than r²SCAN's.", "r²SCAN can choose the wrong magnetic order, or give one to a crystal that really has none."], "caution": "Some of these results are doubtful; see the notes after them.", "values": {"sites": {"Eu": {"Vzz_1e21_V_per_m2": 10.7, "asymmetry": 0.77, "isotope": "151Eu", "quadrupole_coupling_size_MHz": 234, "highest_NQR_line_MHz": 64.5}, "Al": {"Vzz_1e21_V_per_m2": -2.38, "asymmetry": 0.92, "Vzz_axis": "along c (towards a neighbouring F)", "isotope": "27Al", "quadrupole_coupling_size_MHz": 8.43, "highest_NQR_line_MHz": 2.26}, "F1": {"Vzz_1e21_V_per_m2": 11.5, "asymmetry": 0.3}, "F2": {"Vzz_1e21_V_per_m2": 6.67, "asymmetry": 0.51}, "F3": {"Vzz_1e21_V_per_m2": 7.63, "asymmetry": 0.04}}}, "structure": {"cell": {"a": 3.781, "b": 6.716, "c": 8.27}, "sites": [["Eu", "2a", 0, 0, 0], ["Al", "2c", 0.5, 0.5, 0], ["F", "2d", 0.5, 0, 0.5], ["F", "4h", 0, 0.2702, 0.5], ["F", "4i", 0, 0, 0.2872]], "relaxed_in": "r²SCAN", "starting_structure": "a calculated one, made by putting other elements into a structure from the Materials Project or the Crystallography Open Database and relaxing it with the learned potential PET-OMat"}, "ground_state": {"method": "r²SCAN", "program": "dft", "energy_above_hull_meV_per_atom": 57, "magnetic_order": "ferromagnetic", "kind_of_order_is_decided_in_this_method": false}, "notes_on_the_results": {"notes": ["By Löwdin's projections, Al's p orbital along the axis of Vzz holds 0.36 electrons, and the two across it 0.36 each on average. These counts move charge from anions to cations, so they compare only between sites with like neighbours, and to about 0.03 electron. In our tests an imbalance of under 0.2 electron followed the gradient poorly.", "Where the asymmetry is near 1, Vzz's sign and axis say little.", "The remaining notes are on the crystal's structure and ground state.", "The crystal lies 57 meV per atom above another structure of this formula, one built by analogy with a form of BaAlF₅, in space group P2_12_12_1.", "The magnetic order is undecided, since the lowest states are too close to rank with confidence.", "The gap depends on the order: in r²SCAN and on the same k-points, another state, with opposed spins and no net moment, has a gap that is 0.14 eV wider."]}, "run_times": {"this_property": ["r²SCAN single point with electric field gradients (7 atoms, 360 k-points, spin-polarised): 34 s on 4 vCPUs (Intel Xeon).", "r²SCAN single point (7 atoms, 360 k-points, spin-polarised): 37 s on 4 vCPUs (Intel Xeon).", "Together these used 4.7 vCPU-minutes."]}}